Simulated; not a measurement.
{"formula": "Ge3SbSe6", "space_group": "P2_1/m", "property": "surface energy and work function", "of": {"face": "(0 0 1)", "terminations": ["half a plane of Se, with Se at 0.82 Å and Ge at 1.10 Å beneath it as cut", "half a plane of Se, with Se at 1.28 Å and Ge at 1.96 Å beneath it as cut"]}, "method": {"name": "r²SCAN+rVV10 on a slab", "program": "dft", "known_error": "In our r²SCAN tests, work functions were 0.2 eV too low on average and up to 0.7 (37 faces of 16 crystals), and five elements' mean surface energies within 21% of measurement; compounds' are untested."}, "notes": ["The surface stress is rough: in our test on one face of a metal, it went from 0.8 to 1.9 N/m with the mesh and the thickness.", "Layers, chains or molecules can stay where the learned potential left them, with forces under the limit, so the outer atoms' moves are unsure.", "The cut leaves half of one plane on each side, and a face that ends in a whole plane can have very different values.", "The cut breaks 2.4 Ge–Se (2.62 Å) and 1.2 Sb–Se (2.67 Å) bonds per nm², for the two new faces together.", "The slab's two sides differ, so its energy and stress are their means, and any pair of numbers is in the order of the terminations.", "The slab is bare and stoichiometric. A learned potential (PET-OMat) chose its cut and starting positions, from which r²SCAN+rVV10 relaxed it, with its middle held. A reconstruction may have been missed, and no other thickness was tried.", "The values leave out spin–orbit coupling."], "caution": "Some of these results are doubtful; see the notes after them.", "values": {"mean_surface_energy_J_per_m2": 0.23, "work_function_eV": [4.83, 5.48], "mean_tensile_surface_stress_averaged_over_directions_N_per_m": -0.2, "outer_atoms_move_out_from_slab_middle_A": [{"Se": 0.14}, {"Se": -0.06}]}, "structure": {"cell": {"a": 11.3, "b": 3.665, "c": 12.692, "beta": 106.16}, "sites": [["Ge", "2e", 0.068, 0.25, 0.3678], ["Ge", "2e", 0.4198, 0.25, 0.8839], ["Ge", "2e", 0.6432, 0.25, 0.5455], ["Sb", "2e", 0.8445, 0.25, 0.0407], ["Se", "2e", 0.2713, 0.25, 0.3121], ["Se", "2e", 0.3969, 0.25, 0.0735], ["Se", "2e", 0.4426, 0.25, 0.5996], ["Se", "2e", 0.7418, 0.25, 0.2067], ["Se", "2e", 0.8466, 0.25, 0.4928], ["Se", "2e", 0.9948, 0.25, 0.8601]], "relaxed_in": "r²SCAN+rVV10", "starting_structure": "a calculated one from the Alexandria database", "slab": {"atoms": 40, "thickness_A": 12.2, "surface_cell": {"a": 3.66, "b": 22.6, "gamma": 90.0}}}, "ground_state": {"method": "r²SCAN+rVV10", "program": "dft", "energy_above_hull_meV_per_atom": 107, "magnetic_order": "none"}, "notes_on_the_results": {"notes": ["Relaxing forms new Ge–Se bonds of 2.22 Å in place of severed ones.", "It moves Se atoms by up to 2.0 Å, so the values are of a face that has rearranged, and may no longer end as it was cut.", "Another cut of this face gives 0.18 J/m², as the mean of its two sides."]}, "run_times": {"this_property": ["The learned potential PET-OMat, first guess at the structure, which DFT may not use (20 atoms): 9 s on 4 vCPUs (AMD EPYC).", "The learned potential PET-OMat, screening and relaxations of candidate slabs, 4 runs (at most 112 atoms): from 63 s (1 face) to 5.7 min (12 faces) on 16 vCPUs, summing to 10 min.", "r²SCAN+rVV10 relaxation in a fixed cell, 5 runs (cell with vacuum): from 59 s (20 atoms, 40 k-points, 6 steps) to 3.5 min (40 atoms, 30 k-points, 11 steps) on 16 vCPUs (AMD EPYC), summing to 11 min.", "r²SCAN+rVV10 single point, 9 runs: from 30 s (20 atoms, 75 k-points, cell with vacuum) to 87 s (40 atoms, 60 k-points, cell with vacuum) on 16 vCPUs, summing to 9.3 min.", "Together these used 8.0 vCPU-hours.", "These runs were for 5 cuts of its faces together."]}}